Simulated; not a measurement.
{"formula": "Ag3Sn3Se8", "space_group": "R-3m", "property": "orbital make-up of the electronic states", "method": {"name": "r²SCAN+rVV10, with Löwdin's projections of the states", "program": "our DFT code", "known_error": "In our tests on 61 crystals, our DFT code and VASP agreed within 0.05 eV on a centre and 1 point on a share nine times in ten, but another choice of orbitals often changes a share by 10 to 60% of itself, and typically moves a centre by 0.1 eV, or by 0.3 for an early metal's d and 0.7 for a metal's p."}, "notes": ["Our DFT code projects the states on free atoms' orbitals, made orthogonal by Löwdin's method, and our own script averages over energy, so counts and shares are approximate.", "A shell's centre is the mean energy of the middle 80% of its filled states, over all its element's atoms, and its marks are the means around their 10% and 90% points. Its count includes its share of the bonds, so a formally empty shell has one too.", "Energies are from the Fermi level, and states are counted down to −12 eV, or −17 for Sn 5s, Sn 5p and Se 4p. A shell may have gaps between its marks, so its centre is a mean and needn't be a level. Weight in a distant band can pull a mark far out, and the centre too.", "Densities of states are of both spins, and are converged to about 5%, except beside narrow peaks and in dips. Those at the Fermi level are averaged over about 0.1 eV, so beside a steep edge they take in its tail.", "The rest of the states lies in shells that aren't named, such as most elements' outer s, or in no orbital, as between the atoms. Most metals' empty p shells aren't projected on, so their neighbours' counts and shares take in part of that weight.", "These states are calculated without spin–orbit coupling, which would split Se 4p and Sn 5p."], "caution": "The crystal's structure or ground state is in some doubt; see the notes after the results.", "values": {"filled_shells": {"Ag 4d": {"electrons_per_atom": 9.7, "centre_eV": -4.0, "lower_mark_eV": -5.1, "upper_mark_eV": -2.2}, "Sn 5s": {"electrons_per_atom": 1.3, "centre_eV": -8.16, "lower_mark_eV": -13.7, "upper_mark_eV": -5.3}, "Sn 5p": {"electrons_per_atom": 2.0, "centre_eV": null, "lower_mark_eV": null, "upper_mark_eV": -2.3}, "Se 4p": {"electrons_per_atom": 4.6, "centre_eV": -2.99, "lower_mark_eV": -5.9, "upper_mark_eV": -0.9}}, "states_at_the_fermi_level_per_eV_per_atom": 0.46, "mean_states_per_eV_per_atom_in_ranges_from_the_fermi_level": {"−1.5 to 0 eV": 0.53, "−0.3 to 0 eV": 0.39, "0 to 0.3 eV": 0.24, "0 to 1.5 eV": 0.33}, "shares_at_the_fermi_level_percent": {"Se 4p": 74, "Ag 4d": 20, "Sn 5s": 2, "Sn 5p": 1, "the rest": 3}, "states_at_the_fermi_level_per_eV_per_atom_of_its_element": {"Ag 4d": 0.42, "Sn 5s": 0.043, "Sn 5p": 0.023, "Se 4p": 0.59}}, "structure": {"cell": {"a": 7.96, "c": 19.412}, "sites": [["Ag", "3a", 0, 0, 0], ["Ag", "6c", 0, 0, 0.3878], ["Sn", "9d", 0.5, 0, 0.5], ["Se", "6c", 0, 0, 0.2473], ["Se", "18h", 0.1539, 0.8461, 0.0871]], "relaxed_in": "r²SCAN+rVV10", "starting_structure": "a calculated one from the Alexandria database"}, "ground_state": {"method": "r²SCAN+rVV10", "program": "our DFT code", "energy_above_hull_meV_per_atom": 32, "magnetic_order": "ferromagnetic", "kind_of_order_is_decided_in_this_method": false}, "notes_on_the_results": {"notes": ["Part of Sn 5p lies far down, among the s bands, which pull its lower mark down to −13.5 eV, and can pull its centre too, which comes out at −5.80 eV, so neither is given as a value.", "Within 1.5 eV of the Fermi level the density of states, per eV and atom and averaged over about 0.1 eV, is highest (0.86) at −1.00 eV. Within 1.5 eV of the Fermi level it is lowest (0.066) at +0.35 eV.", "The remaining notes are on the crystal's structure and ground state.", "The magnetic order is undecided, since a rougher run with opposed spins, which are slight within the atomic spheres, ended near or below parallel spins and wasn't followed up. DFT often gives a metal weak moments that the real one lacks, so this one's may not be real."]}, "run_times": {"this_property": ["Our DFT code, r²SCAN+rVV10 single point with density of states, 2 runs (14 atoms, 10×10×10 k-mesh for the density of states, spin-polarised): 85 s (6×6×6 k-mesh) and 2.8 min (9×9×9 k-mesh) on 16 vCPUs (AMD EPYC)."]}}